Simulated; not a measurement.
{"formula": "CaOs2O6", "space_group": "P-31m", "property": "electric field gradients and quadrupole couplings", "method": {"name": "r²SCAN", "program": "dft", "known_error": "These runs use the DFT code's usual PAW data, as the ground state did."}, "notes": ["The gradients are for atoms at rest. Vzz is the tensor's principal value of largest size. A coupling is the size of eQVzz/h, for the isotope's tabulated quadrupole moment Q (Stone, IAEA, INDC(NDS)-0833, 2021).", "Spin–orbit coupling is left out, which can move the gradients at and beside Os. In our tests it moved some heavy elements' by next to nothing, and Bi's in Bi₂Se₃ by over half.", "We haven't compared a gradient at Os with measurement, so the known error doesn't cover it.", "The gradients are those of the magnetic state, whose order, uneven filling of the orbitals or slight distortion can give a site a gradient or an asymmetry that the structure's symmetry forbids. Where it makes a site's atoms differ, the largest is given. An NQR line leaves out the hyperfine field of that order, which would split it.", "The gradient at Os depends on how its open d shell is filled, which spin–orbit coupling, left out here, can change. In our tests on four salts of Fe with nearly degenerate d orbitals, the splittings were mostly 1.6 to 3 times too large.", "The remaining notes are on the crystal's structure and ground state.", "With spin–orbit coupling a gap in r²SCAN is usually too narrow, so it needn't be nearer the real one than the gap without.", "The magnetic orders were compared without spin–orbit coupling, which is strong on Os, and can change which is lowest.", "r²SCAN can choose the wrong magnetic order, or give one to a crystal that really has none."], "caution": "Some of these results are doubtful; see the notes after them.", "values": {"sites": {"Ca": {"Vzz_1e21_V_per_m2": -0.076, "asymmetry": 0.0, "isotope": "43Ca", "quadrupole_coupling_size_MHz": 0.075, "highest_NQR_line_MHz": 0.016}, "Os": {"Vzz_1e21_V_per_m2": 12.3, "asymmetry": 0.0, "Vzz_axis": "along c", "isotope": "189Os", "quadrupole_coupling_size_MHz": 255, "highest_NQR_line_MHz": 127}, "O": {"Vzz_1e21_V_per_m2": 4.49, "asymmetry": 0.91, "isotope": "17O", "quadrupole_coupling_size_MHz": 2.78, "highest_NQR_line_MHz": 0.747}}}, "structure": {"cell": {"a": 5.237, "c": 4.88}, "sites": [["Ca", "1a", 0, 0, 0], ["Os", "2d", "1/3", "2/3", 0.5], ["O", "6k", 0.3692, 0, 0.2872]], "relaxed_in": "r²SCAN", "starting_structure": "a calculated one from the Open Quantum Materials Database"}, "ground_state": {"method": "r²SCAN", "program": "dft", "energy_above_hull_meV_per_atom": 6, "magnetic_order": "antiferromagnetic"}, "notes_on_the_results": {"notes": ["By Löwdin's projections in the DFT code, Os's d orbitals hold 5.74 electrons, and dxy + dx²−y² − (dxz + dyz)/2 − dz² is +0.01, with z along the axis of Vzz. These counts move charge from anions to cations, so they compare only between sites with like neighbours, and to about 0.03 electron. A positive imbalance makes Vzz more positive, but uneven p orbitals, which aren't counted, often outweigh it.", "Where the asymmetry is near 1, Vzz's sign and axis say little.", "The remaining notes are on the crystal's structure and ground state.", "Without a U, the gap in r²SCAN of a compound with moments on an open d shell can be several times too narrow."]}, "run_times": {"this_property": ["r²SCAN single point with electric field gradients (18 atoms, 196 k-points, spin-polarised): 50 s on 4 vCPUs (Intel Xeon).", "r²SCAN single point (18 atoms, 196 k-points, spin-polarised): 10 s on 16 vCPUs (AMD EPYC).", "Together these used 6.0 vCPU-minutes."]}}